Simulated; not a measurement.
{"formula": "Y4Ni11In20", "space_group": "C2/m", "property": "orbital make-up of the electronic states", "method": {"name": "r²SCAN, with Löwdin's projections of the states", "program": "our DFT code", "known_error": "In our tests on 61 crystals, our DFT code and VASP agreed within 0.05 eV on a centre and 1 point on a share nine times in ten, but another choice of orbitals often changes a share by 10 to 60% of itself, and typically moves a centre by 0.1 eV, or by 0.3 for an early metal's d and 0.7 for a metal's p."}, "notes": ["Our DFT code projects the states on free atoms' orbitals, made orthogonal by Löwdin's method, and our own script averages over energy, so counts and shares are approximate.", "A shell's centre is the mean energy of the middle 80% of its filled states, over all its element's atoms, and its marks are the means around their 10% and 90% points. Its count includes its share of the bonds, so a formally empty shell has one too.", "Energies are from the Fermi level, and states are counted down to −12 eV, or −17 for Y 4d, In 5s and In 5p. A shell may have gaps between its marks, so its centre is a mean and needn't be a level. Weight in a distant band can pull a mark far out, and the centre too.", "Densities of states are of both spins, and are converged to about 5%, except beside narrow peaks and in dips. Those at the Fermi level are averaged over about 0.1 eV, so beside a steep edge they take in its tail.", "The rest of the states lies in shells that aren't named, such as most elements' outer s, or in no orbital, as between the atoms. Most metals' empty p shells aren't projected on, so their neighbours' counts and shares take in part of that weight.", "The d shell of Y is wide enough to take in part of the neighbours' states, so its weight in the filled states and at the Fermi level can be too high.", "These states are calculated without spin–orbit coupling, which would split In 5p."], "values": {"filled_shells": {"Y 4d": {"electrons_per_atom": 2.3, "centre_eV": -2.36, "lower_mark_eV": -6.2, "upper_mark_eV": -0.4}, "Ni 3d": {"electrons_per_atom": 8.9, "centre_eV": -1.65, "lower_mark_eV": -2.7, "upper_mark_eV": -0.8}, "In 5s": {"electrons_per_atom": 1.1, "centre_eV": -5.94, "lower_mark_eV": -9.0, "upper_mark_eV": -2.3}, "In 5p": {"electrons_per_atom": 2.2, "centre_eV": -3.36, "lower_mark_eV": -7.6, "upper_mark_eV": -0.7}}, "states_at_the_fermi_level_per_eV_per_atom": 0.38, "mean_states_per_eV_per_atom_in_ranges_from_the_fermi_level": {"−1.5 to 0 eV": 1.07, "−0.3 to 0 eV": 0.49, "0 to 0.3 eV": 0.32, "0 to 1.5 eV": 0.32}, "shares_at_the_fermi_level_percent": {"Ni 3d": 40, "In 5p": 34, "Y 4d": 15, "In 5s": 6, "the rest": 5}, "states_at_the_fermi_level_per_eV_per_atom_of_its_element": {"Y 4d": 0.51, "Ni 3d": 0.49, "In 5s": 0.037, "In 5p": 0.22}}, "structure": {"cell": {"a": 22.503, "b": 4.311, "c": 16.522, "beta": 124.69}, "sites": [["Y", "4i", 0.2718, 0, 0.6753], ["Y", "4i", 0.3818, 0, 0.1684], ["Ni", "2a", 0, 0, 0], ["Ni", "4i", 0.0056, 0, 0.694], ["Ni", "4i", 0.1525, 0, 0.3791], ["Ni", "4i", 0.2482, 0, 0.8838], ["Ni", "4i", 0.3657, 0, 0.3982], ["Ni", "4i", 0.4774, 0, 0.9001], ["In", "4i", 0.0405, 0, 0.8781], ["In", "4i", 0.1024, 0, 0.4917], ["In", "4i", 0.1107, 0, 0.1903], ["In", "4i", 0.1278, 0, 0.6961], ["In", "4i", 0.2037, 0, 0.0024], ["In", "4i", 0.2543, 0, 0.2096], ["In", "4i", 0.2977, 0, 0.4969], ["In", "4i", 0.3857, 0, 0.9489], ["In", "4i", 0.4364, 0, 0.71], ["In", "4i", 0.4906, 0, 0.405]], "relaxed_in": "r²SCAN", "starting_structure": "a measured one from the Crystallography Open Database"}, "ground_state": {"method": "r²SCAN", "program": "our DFT code", "energy_above_hull_meV_per_atom": 11, "magnetic_order": "none"}, "notes_on_the_results": {"notes": ["Within 1.5 eV of the Fermi level the density of states, per eV and atom and averaged over about 0.1 eV, is highest (2.62) at the lower end of that range. Within 1.5 eV of the Fermi level it is lowest (0.29) at +0.65 eV."]}, "run_times": {"this_property": ["Our DFT code, r²SCAN single point with density of states (35 atoms, 9×9×9 k-mesh, 16×16×16 k-mesh for the density of states): 1.8 h on 16 vCPUs (AMD EPYC)."]}}